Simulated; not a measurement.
{"step": "Mo(EtCp)2* + O* → Mo(cyclo[C(CHCH3)CHCHCHCH])(EtCp)* + OH*", "abbreviations": {"EtCp": "ethylcyclopentadienyl, C7H9"}, "face": "Mo(110)", "about": "Part of a network of reactions for the thermal atomic layer deposition of Mo on itself. The slab was cut from the crystal at rev-vdW-DF2's lattice (a = 3.149 Å), and is 6.7 Å thick, with its lowest 50% of atoms held. In rev-vdW-DF2's tests of this slab with Cl, CO and an adatom, a finer k-mesh than the energies' moved an energy of adsorption by up to 0.03 eV (1.5%), a wider cell (where the site was the same) by 0.02 eV (0.8%), and more held layers by 0.02 eV (0.9%), where the percentages are of those energies' mean size. ", "method": "Plane-wave PAW DFT in our DFT code. rev-vdW-DF2 made the structures and vibrations, from starts that learned potentials proposed, and r²SCAN+rVV10, optB88-vdW and RPBE are single points on those structures. optB88-vdW is close kin to rev-vdW-DF2, so their agreement shows little, and RPBE has no dispersion, so it binds large fragments too weakly. A star marks what is adsorbed. Each fragment is alone in its cell on a clean face, where a film that grows is crowded and rough. Energies are electronic, with no zero-point energy unless they say so. The slab is Mo100, with its lowest 50 atoms held, in a cell of 1.75 nm² by 25 Å, with a dipole correction. Its k-mesh is 2×2 shifted for structures and 3×3 for energies, which are extrapolated from a Gaussian smearing of 0.2 eV. Each energy had a search for lower electronic states. rev-vdW-DF2's also tested for a magnet, and the other methods have spin only where it found one. Wavenumbers are with the slab held still, so by the reduced mass the stretch of a bond to one of its atoms is too low, by up to about half where that atom is much the lighter. Reactants and products are each at their lowest found, and apart, from runs that aren't among those timed here. Atoms count as bonded within 1.22 times the sum of their covalent radii plus 0.1 Å, and hollows of different stacking aren't told apart.", "search": "The learned potential PET-MAD began 18 scans and 40 guesses with the bonds half made, and refined the lowest, which it also tried at 24 other places. Another learned potential climbed from 32 copies of the lowest tops. DFT tried 5 of the lowest paths, and a lower one may exist. Moves between sites and conformers are taken to be faster than the step. One calculator jumped between all these structures, which is the likely cause of any warning on its trajectory's energy.", "known_errors": ["Against 15 barriers of small molecules on Ru, Rh, Ir and NiAl, derived from measurements (three are those of functionals that match molecular beams, one of them RPBE), the mean absolute error was 0.41 eV (46% of the mean size) in rev-vdW-DF2, 0.50 (55%) in r²SCAN+rVV10, 0.35 (39%) in optB88-vdW and 0.16 (18%) in RPBE. On average rev-vdW-DF2 put the 7 from the gas 0.56 eV (77%) too low, the 5 splittings on the surface 0.29 eV (31%) too low and the 3 recombinations 0.28 eV (22%) too high. In rev-vdW-DF2, 29 differences between them of over 0.2 eV (0.87 on average) were 58% off, and 86% had the right sign. So rev-vdW-DF2 missed our pass mark (0.2 eV and 25%, with differences under 50% off and 85% right in sign). RPBE met it. Trends between faces are barely tested. No measured case had a halogen, a precursor or a large ligand, or was on Mo or a silicide.", "In all 26 whole reactions that were checked against tabulated enthalpies (of metal halides, carbonyls and RuO₄), all four methods put the way from the gaseous precursor to the film too far uphill, by a mean 1.6 to 1.9 eV a molecule (47% to 57% of the mean size). Their spread doesn't show this error, and how it's shared among the steps is unknown.", "A random 162 steps were searched again on PET-MAD alone, about three times as hard and from another seed. In rev-vdW-DF2 its top was over 0.1 eV lower (about 14% of a typical barrier) in 24, and that much higher in 11. Only 10 of the lower ones were converged saddles that lead to the products, and those were at most 0.5 eV lower.", "As a test of the program alone, VASP made r²SCAN+rVV10 single points on the same structures for 1099 steps of smaller fragments without spin. Its barriers differed from our DFT code's by a mean 0.004 eV (0.6% of their mean size), and by at most 0.03."], "outcome": "The top is a saddle that was converged on DFT's forces, with a negative curvature along its mode. DFT relaxations from its two sides gave the structures before and after it. Those could stop at 0.05 eV/Å, so either may be a shelf and no true minimum.", "top_above_the_reactants_eV": {"rev-vdW-DF2": 2.01, "r²SCAN+rVV10": 2.13, "optB88-vdW": 2.01, "RPBE": 2.21, "range": "0.20 eV, 10% of their mean size (0.12 eV without RPBE)"}, "reaction_energy_eV": {"rev-vdW-DF2": 0.55, "r²SCAN+rVV10": 0.55, "optB88-vdW": 0.61, "RPBE": 0.55, "range": "0.06 eV, 11% of their mean size (0.06 eV without RPBE)", "signs": "agree"}, "rates": {"about": "By transition-state theory, at kT/h over the highest in free energy of the top and the two sides, with no tunnelling, diffusion or count of equivalent paths. Where two fragments meet, a constant is per site, and is to be multiplied by both coverages. The adsorbate's atoms vibrate harmonically on a rigid slab, with imaginary modes and those under 50 cm⁻¹ raised to that, which understates the entropy of what is loosely bound.", "°C": [200, 300, 400], "forward": {"rev-vdW-DF2_zero_point_change_to_the_top_eV": -0.07, "rev-vdW-DF2_prefactor_over_the_top_at_300_°C_per_s": "1.3e+12", "log10_rate_constant_per_s": {"rev-vdW-DF2": [-8.6, -5.0, -2.4], "r²SCAN+rVV10": [-9.8, -6.0, -3.3], "optB88-vdW": [-8.5, -4.9, -2.4], "RPBE": [-10.6, -6.6, -3.8], "range": [2.1, 1.7, 1.4], "range_without_RPBE": [1.3, 1.1, 0.9]}}, "backward": {"rev-vdW-DF2_zero_point_change_to_the_top_eV": -0.1, "rev-vdW-DF2_prefactor_over_the_top_at_300_°C_per_s": "1.6e+12", "log10_rate_constant_per_s": {"rev-vdW-DF2": [-2.3, 0.2, 2.0], "r²SCAN+rVV10": [-3.6, -0.9, 1.1], "optB88-vdW": [-1.7, 0.7, 2.4], "RPBE": [-4.4, -1.5, 0.5], "range": [2.7, 2.2, 1.9], "range_without_RPBE": [1.9, 1.6, 1.3]}}}, "in_rev-vdW-DF2": {"apart": {"Mo(EtCp)2*": "Mo to 4 Mo; C to 1 Mo (×4); H to 1 Mo (×2); C to 2 Mo; C to 3 Mo", "O*": "O to 3 Mo", "Mo(cyclo[C(CHCH3)CHCHCHCH])(EtCp)*": "Mo to 4 Mo; C to 1 Mo (×4); H to 1 Mo; C to 2 Mo (×3)", "OH*": "O to 3 Mo"}, "along_the_path": {"before": {"eV_against_the_top_on_the_structures_mesh": -1.66, "parting_C6–H8_Å": 1.12, "forming_H8–O34_Å": 2.84, "bonded": "Mo to 4 Mo; C to 1 Mo (×3); H to 1 Mo; C to 2 Mo (×3); O to 3 Mo"}, "top": {"eV_against_the_top_on_the_structures_mesh": 0.0, "parting_C6–H8_Å": 1.88, "forming_H8–O34_Å": 1.03, "bonded": "Mo to 4 Mo; C to 1 Mo (×2); C to 2 Mo (×3); O to 3 Mo"}, "after": {"eV_against_the_top_on_the_structures_mesh": 0.0, "parting_C6–H8_Å": 2.04, "forming_H8–O34_Å": 1.01, "bonded": "Mo to 4 Mo; C to 1 Mo (×2); C to 2 Mo (×3); O to 3 Mo"}}, "at_the_top": {"bonds_to_the_slab_Å": {"Mo1–Mo(s)": [2.55, 2.71, 2.73, 3.17], "C25–Mo(s)": [2.28], "C26–Mo(s)": [2.2], "C28–Mo(s)": [2.34, 2.54], "C30–Mo(s)": [2.29, 2.63], "C32–Mo(s)": [2.38, 2.47], "O34–Mo(s)": [2.16, 2.17, 2.21]}, "own_bonds_Å": {"C2–C6": 1.49, "Mo1–C9": 2.37, "C6–C9": 1.41, "Mo1–C10": 2.31, "C9–C10": 1.47, "Mo1–C12": 2.34, "C10–C12": 1.44, "Mo1–C14": 2.35, "C12–C14": 1.42, "Mo1–C16": 2.33, "C9–C16": 1.45, "C14–C16": 1.42, "C18–C22": 1.52, "C22–C25": 1.52, "Mo1–C26": 2.48, "C25–C26": 1.51, "Mo1–H27": 2.12, "C26–C28": 1.49, "C28–C30": 1.49, "C25–C32": 1.49, "C30–C32": 1.49}, "bader_charge_e": -1.97, "bader_charges_e": {"Mo1": 0.59, "C2": 0.02, "C6": -0.12, "C9": -0.08, "C10": -0.24, "C12": -0.12, "C14": -0.12, "C16": -0.16, "C18": -0.03, "C22": 0.07, "C25": -0.18, "C26": -0.33, "C28": -0.26, "C30": -0.26, "C32": -0.29, "O34": -1.2}, "work_function_eV": {"clean": 4.84, "with_it": 3.84}, "d_band_centre_of_the_bonded_atoms_when_clean_eV": -0.2, "largest_move_of_a_slab_atom_Å": 0.18, "wavenumbers_cm-1": "35i 61 73 87 104 113 124 128 134 159 167 175 183 186 222 242 269 273 294 310 312 322 339 383 391 414 434 459 513 529 548 582 631 641 660 698 729 753 756 766 775 785 800 806 813 857 863 879 885 910 912 936 946 973 984 987 988 1010 1029 1030 1043 1070 1079 1135 1161 1173 1206 1213 1233 1247 1271 1285 1293 1308 1320 1321 1377 1381 1383 1404 1415 1420 1450 1478 2489 2615 2633 2644 2851 2894 2918 2932 2950 2997 2997 3002 3012 3040 3041 3112 3116 3143", "structure_Å": "Mo1 0.00 0.00 2.10; C2 0.14 4.10 3.22; H3 -0.61 4.61 3.86; H4 0.98 4.79 3.07; H5 -0.41 3.99 2.24; C6 0.55 2.77 3.75; H7 1.36 2.74 4.49; H8 1.82 2.55 2.37; C9 -0.34 1.68 3.73; C10 -1.54 1.51 2.91; H11 -2.11 2.34 2.45; C12 -2.07 0.19 3.16; H13 -3.03 -0.18 2.79; C14 -1.21 -0.48 4.06; H15 -1.34 -1.48 4.44; C16 -0.14 0.41 4.38; H17 0.69 0.19 5.06; C18 0.01 -3.86 3.02; H19 -0.44 -2.86 2.91; H20 -0.23 -4.46 2.11; H21 -0.50 -4.39 3.83; C22 1.52 -3.79 3.22; H23 1.73 -3.42 4.24; H24 1.93 -4.82 3.16; C25 2.26 -2.91 2.23; C26 2.03 -1.42 2.26; H27 1.49 -1.06 3.18; C28 3.35 -0.78 2.04; H29 3.55 0.18 2.52; C30 4.42 -1.82 2.06; H31 5.31 -1.65 2.67; C32 3.72 -3.14 2.10; H33 4.16 -3.96 2.67; O34 2.21 2.61 1.42; Mo(s) 1.68 -0.91 0.15; Mo(s) 0.76 1.65 0.08; Mo(s) -1.12 -1.00 0.04; Mo(s) -1.89 1.62 0.13; Mo(s) 2.56 -3.55 0.06; Mo(s) 4.41 -0.92 -0.04; Mo(s) 5.22 -3.46 0.16; Mo(s) 2.53 4.24 0.04; Mo(s) 3.55 1.64 0.02"}}, "notes": ["Whatever has over nine atoms other than H is in a wider cell than the rest. Each energy is taken against its own cell's clean slab."], "doubts": ["Some of these results are doubtful; see the notes after them."], "notes_on_the_results": {"doubts": ["Mo(EtCp)2* has a ring that lies on the slab, and holds its Mo by only one carbon, so it's well on the way to splitting.", "Mo(cyclo[C(CHCH3)CHCHCHCH])(EtCp)* has a ring that lies on the slab, and holds its Mo by only one carbon, so it's well on the way to splitting."]}, "run_times": ["a search for a fragment's poses with the learned potential PET-MAD (133 atoms): 3,957 s on 16 vCPUs (Intel Xeon).", "a search for a step's saddles with the learned potential PET-MAD (134 atoms): 2,567 s on 16 vCPUs (AMD EPYC).", "rev-vdW-DF2 search for a saddle and its ends in our DFT code, with the learned potential PET-MAD choosing the steps, 2 runs (134 atoms): 1,530 to 8,449 s each on 16 vCPUs (AMD EPYC, Intel Xeon).", "rev-vdW-DF2 relaxation of a slab in our DFT code (100 atoms): 112 s on 16 vCPUs (AMD EPYC).", "rev-vdW-DF2 single point on a slab in our DFT code, with a search for lower electronic states, 3 runs (100 to 134 atoms): 64 to 2,179 s each on 16 vCPUs (AMD EPYC, Intel Xeon).", "r²SCAN+rVV10 single point on a slab in our DFT code, with a search for lower electronic states, 2 runs (100 to 134 atoms): 253 to 312 s each on 16 vCPUs (AMD EPYC).", "optB88-vdW single point on a slab in our DFT code, with a search for lower electronic states, 2 runs (100 to 134 atoms): 78 to 242 s each on 16 vCPUs (AMD EPYC, Intel Xeon).", "RPBE single point on a slab in our DFT code, with a search for lower electronic states, 2 runs (100 to 134 atoms): 63 to 138 s each on 16 vCPUs (AMD EPYC, Intel Xeon).", "searches for saddles and their ends with a learned potential, and not DFT (134 atoms): 41 s on one shared H100.", "rev-vdW-DF2 force constants of an adsorbate by finite differences in our DFT code, 6 runs (134 atoms): 1,448 to 5,345 s each on 16 vCPUs (AMD EPYC, Intel Xeon)."]}